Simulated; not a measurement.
{"formula": "Sr2TaMoO6", "space_group": "I4/m", "property": "dielectric response", "method": {"name": "r²SCAN+U (U = 2.7 eV on Mo) finite displacements for the vibrations and the Born charges, by forces and Berry phases, and HSE06 perturbation theory for the electronic permittivity, at 0 K, in its magnetic order", "program": "dft", "known_error": "In our tests of this method on magnetic insulators in which HSE06 gave a value, most of them with a U, the electronic permittivity was typically 5% from the measured one (12 crystals, whose mean errors reached 10%), and the static one typically 7% (15, many measured at room temperature, whose mean errors reached 21%), but no tested crystal had a moment on a 4d or 5d metal."}, "notes": ["Perturbation theory here doesn't take r²SCAN with spin, so the electronic permittivity is HSE06's, on the same structure.", "The indices and the reflectance, at normal incidence, hold well below the gap and above the vibrations, and the polarisability is by Clausius and Mossotti's relation. A single permittivity is a mean over directions, and the single index and the reflectance follow from the mean electronic permittivity. The principal indices are listed lowest first, and the birefringence is their spread.", "Tensors have x along a and y in the plane of a and b, and a Born tensor is that of the atom at its site's listed position, with a row for each direction of the field. An element's sites are numbered in the structure's order.", "The listed frequencies are harmonic, at Γ and transverse, with each degenerate set given once, and a negative one is imaginary. Stability away from Γ wasn't calculated.", "The values leave out spin–orbit coupling.", "The remaining notes are on the crystal's structure and ground state.", "The gap in r²SCAN+U may be too narrow, but a U on Mo or W can also open a gap in a crystal that is really a metal.", "r²SCAN+U can choose the wrong magnetic order, or give one to a crystal that really has none."], "caution": "The crystal's structure or ground state is in some doubt; see the notes after the results.", "structure": {"cell": {"a": 5.674, "c": 8.161}, "sites": [["Sr", "4d", 0, 0.5, 0.25], ["Ta", "2a", 0, 0, 0], ["Mo", "2b", 0, 0, 0.5], ["O", "4e", 0, 0, 0.2428], ["O", "8h", 0.194, 0.2902, 0]], "relaxed_in": "r²SCAN+U (U = 2.7 eV on Mo)", "starting_structure": "a calculated one, made by putting other elements into a structure from the Materials Project or the Crystallography Open Database and relaxing it with the learned potential PET-OMat"}, "values": {"static_permittivity": null, "electronic_permittivity": 5.06, "ionic_permittivity": null, "refractive_index": 2.25, "principal_refractive_indices": [2.22, 2.22, 2.308], "birefringence": 0.088, "reflectance_below_the_gap": 0.148, "electronic_polarisability_Å3_per_formula_unit": 18.0, "static_permittivity_tensor": null, "electronic_permittivity_tensor": [[4.93, 0, 0], [0, 4.93, 0], [0, 0, 5.33]], "born_charges_e": [{"site": "Sr", "mean": 2.58, "tensor": [[2.51, 0.02, 0], [-0.02, 2.51, 0], [0, 0, 2.73]]}, {"site": "Ta", "mean": 7.35, "tensor": [[7.31, 0.59, 0], [-0.59, 7.31, 0], [0, 0, 7.43]]}, {"site": "Mo", "mean": 3.5, "tensor": [[3.55, -0.08, 0], [0.08, 3.55, 0], [0, 0, 3.4]]}, {"site": "O1", "mean": -2.65, "tensor": [[-1.6, -0.02, 0], [0.02, -1.6, 0], [0, 0, -4.76]]}, {"site": "O2", "mean": -2.68, "tensor": [[-2.92, -1.63, 0], [-1.37, -3.42, 0], [0, 0, -1.69]]}], "infrared_active_frequencies_cm-1": [120, 150, 252, 266, 267, 314, 324, 565, 585], "permittivity_that_each_adds": null, "other_optical_frequencies_cm-1": [-53, 135, 142, 220, 301, 397, 405, 658, 670, 834], "highest_polar_longitudinal_frequency_cm-1": 748}, "ground_state": {"method": "r²SCAN+U", "program": "dft", "energy_above_hull_meV_per_atom": 0, "magnetic_order": "antiferromagnetic"}, "notes_on_the_results": {"notes": ["The static permittivity is too unsure to count as a result. A vibration at Γ is imaginary, at 53i cm⁻¹, so in r²SCAN+U the crystal would distort, unless zero-point motion or heat holds it. The ions' response holds only at a minimum. As calculated, the static permittivity would be 21.9 in the plane of a and b and 17.9 along c, with a mean of 20.6.", "The lowest optical vibration's kinetic energy is 89% O and 11% Sr, and the highest one's 100% O.", "By site, the lowest vibration's kinetic energy is 51% O1, 38% O2 and 11% Sr.", "The structure's symmetry forbids piezoelectricity.", "For comparison, the crystal was relaxed again and calculated wholly in PBEsol, with a U of 4.38 eV on Mo. Its volume there is 1.4% smaller. Its gap on the k-mesh is then 2.10 eV. That gives a mean electronic permittivity of 5.36 and no firm static one, with the lowest vibration at 61i cm⁻¹. That relaxation, and any run in PBEsol with phonons or Berry phases, count in this record's times, but not in its values.", "The remaining notes are on the crystal's structure and ground state.", "The lowest calculated mixture of competing phases rests on the fitted energy of Mo, with which that metal's compounds are usually off by 0.1 eV for each of its atoms, and seldom by over 0.3. Alloys and other metal-rich compounds of Mo are left out in r²SCAN+U, and one of them might lower the mixture."]}, "run_times": {"this_property": ["r²SCAN+U finite-difference Γ-point phonons with their ground state (20 atoms, 64 k-points, spin-polarised): 1.7 min on 16 vCPUs (AMD EPYC).", "r²SCAN+U single point with Berry-phase polarisation, 14 runs (20 atoms, 100 k-points, spin-polarised): 9 to 37 s each on 16 vCPUs, summing to 5.4 min.", "HSE06 single point (20 atoms, 3×3×3 k-mesh, spin-polarised): 20 s on 16 vCPUs (AMD EPYC).", "HSE06 DFPT permittivity and Born charges with their ground state (20 atoms, 3×3×3 k-mesh, further k-points of its own for the field's response, spin-polarised): 2.7 min on 32 vCPUs (AMD EPYC).", "PBEsol+U single point, 2 runs (20 atoms, spin-polarised): 7 s (36 k-points) and 15 s (150 k-points) on 4 vCPUs (AMD EPYC).", "PBEsol+U relaxation (20 atoms, 36 k-points, spin-polarised, 5 steps): 8 s on 16 vCPUs (AMD EPYC).", "PBEsol+U single point with band energies, 2 runs (20 atoms, 150 k-points, spin-polarised): 17 s (bands at 20 k-points) and 19 s (bands at 51 k-points) on 16 vCPUs (AMD EPYC).", "PBEsol+U DFPT Γ-point phonons, permittivity and Born charges with their ground state (20 atoms, 64 k-points, further k-points of its own for the field's response, spin-polarised): 73 s on 16 vCPUs (AMD EPYC).", "Together these used 4.0 vCPU-hours."]}}